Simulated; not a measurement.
{"formula": "RbFe3P3O8F6", "space_group": "C2/c", "property": "orbital make-up of the electronic states", "method": {"name": "r²SCAN+U (U = 2.5 eV on Fe), with Löwdin's projections of the states", "program": "our DFT code", "known_error": "In our tests on eleven compounds of Cr to Ni, VASP's U, which acts on other orbitals than our DFT code's, gave the d states 1 to 9 points more of the valence edge, in one made the lowest empty state another band's, and moved the d states' centre up by up to 0.4 eV and the anion's p down by up to 0.6 in the five where those were compared, while another choice of orbitals often changes a share by 10 to 60% of itself."}, "notes": ["Our DFT code projects the states on free atoms' orbitals, made orthogonal by Löwdin's method, and our own script averages over energy, so counts and shares are approximate.", "A shell's centre is the mean energy of the middle 80% of its filled states, over all its element's atoms, and its marks are the means around their 10% and 90% points. Its count includes its share of the bonds, so a formally empty shell has one too.", "Energies are from the valence-band top, and states are counted down to −12 eV, or −17 for Rb 4p. A shell may have gaps between its marks, so its centre is a mean and needn't be a level. Weight in a distant band can pull a mark far out, and the centre too.", "The U lowers the filled states of the shell that it acts on and raises the empty ones, so these figures depend on its size.", "The shares of the highest filled and the lowest empty state are means over any states that are degenerate with them. Those within 0.3 eV can differ, since a flatter band nearby can outweigh that state.", "The rest of the states lies in shells that aren't named, such as most elements' outer s, or in no orbital, as between the atoms. At the lowest empty state it is so large that the named shells are a poor description. Most metals' empty p shells aren't projected on, so their neighbours' counts and shares take in part of that weight.", "These states are calculated without spin–orbit coupling, which would split Rb 4p.", "The remaining notes are on the crystal's structure and ground state.", "In our tests on oxides, the gap in r²SCAN with a U missed measured ones by 0.5 eV on average, and was about as often too wide as too narrow.", "r²SCAN+U can choose the wrong magnetic order, or give one to a crystal that really has none."], "caution": "Some of these results are doubtful; see the notes after them.", "structure": {"cell": {"a": 19.874, "b": 7.58, "c": 7.816, "beta": 102.13}, "sites": [["Rb", "4e", 0, 0.1621, 0.25], ["Fe", "4c", 0.25, 0.25, 0], ["Fe", "8f", 0.1634, 0.476, 0.3053], ["P", "4e", 0, 0.6254, 0.25], ["P", "8f", 0.1704, 0.1494, 0.582], ["O", "8f", 0.0568, 0.4727, 0.6982], ["O", "8f", 0.1436, 0.2476, 0.4138], ["O", "8f", 0.1874, 0.2673, 0.7421], ["O", "8f", 0.2258, 0.0151, 0.5777], ["F", "8f", 0.0293, 0.2372, 0.8959], ["F", "8f", 0.105, 0.039, 0.6063], ["F", "8f", 0.1693, 0.38, 0.0587]], "relaxed_in": "r²SCAN+U (U = 2.5 eV on Fe)", "starting_structure": "a calculated one from the Materials Project"}, "values": {"filled_shells": {"Rb 4p": {"electrons_per_atom": 6.0, "centre_eV": -10.85, "lower_mark_eV": -11.2, "upper_mark_eV": -10.3}, "Fe 3d": {"electrons_per_atom": 6.2, "centre_eV": -3.42, "lower_mark_eV": -6.5, "upper_mark_eV": -0.5}, "P 3p": {"electrons_per_atom": 1.0, "centre_eV": -7.44, "lower_mark_eV": -9.9, "upper_mark_eV": -4.2}, "O 2p": {"electrons_per_atom": 5.1, "centre_eV": -4.97, "lower_mark_eV": -8.4, "upper_mark_eV": -2.7}, "F 2p": {"electrons_per_atom": 5.6, "centre_eV": -6.79, "lower_mark_eV": -10.0, "upper_mark_eV": -4.1}}, "shares_within_0.3_eV_of_the_valence_band_top_percent": {"Fe 3d": 94, "O 2p": 3, "F 2p": 2, "the rest": 1}, "shares_within_0.3_eV_of_the_conduction_band_bottom_percent": {"Fe 3d": 92, "O 2p": 1, "F 2p": 1, "P 3p": 1, "the rest": 5}, "shares_of_the_highest_filled_state_percent": {"Fe 3d": 93, "O 2p": 4, "F 2p": 2, "the rest": 1}, "shares_of_the_lowest_empty_state_percent": {"Fe 3d": 37, "O 2p": 2, "F 2p": 1, "the rest": 61}}, "ground_state": {"method": "r²SCAN+U", "program": "our DFT code", "energy_above_hull_meV_per_atom": 1, "magnetic_order": "antiferromagnetic"}, "notes_on_the_results": {"notes": ["What a shell has below the lowest energy that is counted, as in the 2s bands of N, O and F, is left out, so its count can be short. That limit may run through a band here, so the marks and centres of F 2p may depend on it.", "The highest energy at which Rb 4p holds most of the states is −10.72 eV, with no empty range between that and the next filled states.", "The remaining notes are on the crystal's structure and ground state.", "The electrons with a U may settle in several states, and this is the lowest that a search found in this cell."]}, "run_times": {"this_property": ["Our DFT code, r²SCAN+U single point with density of states (42 atoms, 4×4×4 k-mesh, 8×8×8 k-mesh for the density of states, spin-polarised): 9.2 min on 16 vCPUs (AMD EPYC)."]}}